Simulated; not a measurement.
{"formula": "CaPdGaGe2", "space_group": "I4mm", "property": "plasma frequency and Fermi velocity", "method": {"name": "r²SCAN", "program": "The DFT code and BoltzTraP2 26.3.1", "known_error": "In our tests on 28 metals, its plasma frequencies missed the measured ones by 13% in the median and were mostly too high, most of all in the magnets Fe and FeSn, at 1.7 and 2.6 times the measured."}, "notes": ["BoltzTraP2 interpolated the bands from 180 irreducible k-points. The sums over the Fermi surface are at 300 K, without spin–orbit coupling. The plasma frequency is Drude's, unscreened. All electrons are taken to have one mean free path λ, which isn't calculated. Correlations that make electrons heavier are left out."], "values": {"plasma_frequency_eV": 4.63, "rms_fermi_velocity_1e5_m_per_s": 7.84, "resistivity_times_mean_free_path_1e-16_ohm_m2": 18.9, "lowest_plasma_frequency_eV": 4.34, "highest_plasma_frequency_eV": 5.14, "resistivity_times_mean_free_path_along_best_axis_1e-16_ohm_m2": 15.4, "resistivity_times_mean_free_path_along_worst_axis_1e-16_ohm_m2": 21.3}, "structure": {"cell": {"a": 4.392, "c": 10.239}, "sites": [["Ca", "2a", 0, 0, 0], ["Pd", "2a", 0, 0, 0.3641], ["Ga", "2a", 0, 0, 0.6025], ["Ge", "4b", 0, 0.5, 0.2495]], "relaxed_in": "r²SCAN", "starting_structure": "a calculated one from the Open Quantum Materials Database"}, "ground_state": {"method": "r²SCAN", "program": "dft", "energy_above_hull_meV_per_atom": 68, "magnetic_order": "none"}, "notes_on_the_results": {"notes": ["The plasma frequency is 4.34 eV in the ab plane and 5.14 along c, with a root mean square of 4.63. On their own k-mesh, these sums have 0.26 states per eV and atom at the Fermi level.", "The resistivity times λ is 21.3 × 10⁻¹⁶ Ω m² in the ab plane and 15.4 along c, with a harmonic mean of 18.9."]}, "run_times": {"this_property": ["r²SCAN single point with band energies, 3 runs (5 atoms, 512 k-points): from 18 s (bands at 89 k-points) to 27 s (bands at 320 k-points) on 4 vCPUs (AMD EPYC), summing to 66 s.", "BoltzTraP2, band interpolation and Boltzmann transport, 2 runs (5 atoms, 4 bands): 7 s (180 irreducible k-points) and 10 s (89 irreducible k-points) on 4 vCPUs (AMD EPYC).", "Together these used 5.5 vCPU-minutes."]}}